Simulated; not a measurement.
{"formula": "Rb4AuO", "space_group": "Cmcm", "property": "band gap", "method": {"name": "HSE06, without phonons or spin–orbit coupling, but for the values that name the coupling", "program": "dft", "known_error": "In our tests HSE06 closed several narrow gaps, of up to 0.3 eV, and an optical one of 0.75 eV. A zero can also be false where the real crystal has a lower symmetry."}, "notes": ["The calculation keeps the crystal's symmetry, so it could miss a gap that needs orbitals or charges to order, or atoms to pair."], "values": {"band_gap_eV": 0.0, "band_gap_with_spin_orbit_eV": 0.0}, "structure": {"cell": {"a": 5.386, "b": 23.783, "c": 7.639}, "sites": [["Rb", "4a", 0, 0, 0], ["Rb", "4c", 0, 0.4269, 0.25], ["Rb", "8f", 0, 0.1603, 0.0053], ["Au", "4c", 0, 0.5773, 0.25], ["O", "4c", 0, 0.9118, 0.25]], "relaxed_in": "r²SCAN+rVV10", "starting_structure": "a calculated one from the Alexandria database"}, "ground_state": {"method": "r²SCAN+rVV10", "program": "dft", "energy_above_hull_meV_per_atom": 18, "band_gap_eV": 0.0, "band_gap_with_spin_orbit_eV": 0.0, "magnetic_order": "none"}, "notes_on_the_results": {"notes": ["When HSE06 is made self-consistent with spin–orbit coupling, there is still no gap.", "The remaining notes are on the crystal's structure and ground state.", "The crystal's relaxation began in space group Cmc2_1 with 12 atoms in the primitive cell, and ended within 0.03 Å of the higher symmetry of space group Cmcm."]}, "run_times": {"this_property": ["HSE06 single point with band energies (12 atoms, 36 k-points, bands at 7 k-points): 78 s on 32 vCPUs (AMD EPYC).", "r²SCAN+SOC single point with band energies (12 atoms, 60 k-points, with a search for the band edges over many further k-points): 43 s on 16 vCPUs (Intel Xeon).", "HSE06+SOC single point with band energies (12 atoms, 36 k-points, bands at 3 k-points): 4.6 min on 32 vCPUs (Intel Xeon).", "r²SCAN single point (12 atoms, 20 k-points): 17 s on 4 vCPUs (Intel Xeon).", "r²SCAN single point (12 atoms, 216 k-points): 24 s on 16 vCPUs (Intel Xeon).", "r²SCAN single point with band energies (12 atoms, 135 k-points, bands at 118 k-points): 31 s on 16 vCPUs (Intel Xeon).", "Together these used 3.6 vCPU-hours."]}}